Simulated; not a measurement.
{"formula": "RbCl", "space_group": "Fm-3m", "property": "the electronic permittivity and Born charges in a chosen functional, on the same structure", "method": {"name": "the electrons' response, starting from the crystal as relaxed in r²SCAN+rVV10", "program": "our DFT code", "settings": {"functional": "hse06"}, "run_in": "HSE06", "as_run": ["Our DFT code calculated the response to a field by perturbation theory in HSE06, on the structure from r²SCAN+rVV10."], "by_quantity": ["birefringence: HSE06, on the structure from r²SCAN+rVV10, of the electrons alone, at long wavelengths; in size", "electronic permittivity: HSE06, on the structure from r²SCAN+rVV10", "refractive index: HSE06, on the structure from r²SCAN+rVV10, of the electrons alone, at long wavelengths"], "in_general": "Perturbation theory in the chosen functional, with no U, gives the electrons' response to a uniform field, with local fields and exchange and correlation. The structure and magnetic order stay the ground state's, so a difference between functionals is the electrons' alone. Against about 20 crystals' measurements, the mean permittivity in PBEsol was typically 10% high, in r²SCAN 4% high and in HSE06 2% off, more at narrow gaps. Our DFT code, or in a repeat VASP, gives the permittivity and the Born charges, and our own scripts impose the crystal's symmetry and the charges' sum rule, and take square roots for the indices."}, "notes": ["Our DFT code calculated the response to a field by perturbation theory in HSE06, on the structure from r²SCAN+rVV10."], "structure": {"cell": {"a": 6.547}, "sites": [["Rb", "4a", 0, 0, 0], ["Cl", "4b", 0.5, 0.5, 0.5]], "relaxed_in": "r²SCAN+rVV10", "starting_structure": "a measured one from the Crystallography Open Database"}, "values": {"electronic_permittivity_in_HSE06": 2.25, "refractive_index_in_HSE06": 1.499, "birefringence_in_HSE06": 0}, "notes_on_the_results": {"notes": ["Electronic permittivity ε∞, with the ions held: 2.25. Well below the gap and above the vibrations, the mean gives a refractive index of 1.499.", "Born charges in e, as means over directions: Rb +1.16, Cl −1.16."]}, "run_times": {"this_calculation": ["Our DFT code, HSE06 single point (2 atoms, 4×4×4 k-mesh): 3 s on 16 vCPUs (Intel Xeon).", "Our DFT code, HSE06 DFPT permittivity and Born charges with their ground state (2 atoms, 4×4×4 k-mesh, 4×4×4 k-mesh for the field's response in a reduced basis, 3×3×3 k-mesh for the exact exchange in that response): 31 s on 16 vCPUs (Intel Xeon).", "Together these used 9.1 vCPU-minutes."]}}